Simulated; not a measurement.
{"step": "CH2OH* → CHOH* + H*", "face": "η₂-CuAl(001)", "about": "Part of a network of reactions for the thermal atomic layer deposition of CuAl on itself. The slab was cut from the crystal at rev-vdW-DF2's lattice (a = 12.064, b = 4.085, c = 6.914 Å), and is 11.3 Å thick, with its lowest 70% of atoms held and Al and Cu outermost. That cell is monoclinic, with β = 124.9°. In rev-vdW-DF2 it had the lowest surface energy of 43 endings of 6 low-index faces that aren't polar, each in its smallest cell, at chemical potentials midway between those of the film's equilibria with its two neighbouring solids. In rev-vdW-DF2's tests of this slab with Cl, CO and an adatom, a finer k-mesh than the energies' moved an energy of adsorption by up to 0.02 eV (1.6%), a wider cell (where the site was the same) by 0.01 eV (1.1%), and more held layers by 0.05 eV (3.6%), where the percentages are of those energies' mean size. The film is taken to be this form of the crystal, though it may grow in another, or be amorphous.", "method": "Plane-wave PAW DFT in our DFT code. rev-vdW-DF2 made the structures and vibrations, from starts that learned potentials proposed, and r²SCAN+rVV10, optB88-vdW and RPBE are single points on those structures. optB88-vdW is close kin to rev-vdW-DF2, so their agreement shows little, and RPBE has no dispersion, so it binds large fragments too weakly. A star marks what is adsorbed. Each fragment is alone in its cell on a clean face, where a film that grows is crowded and rough. Energies are electronic, with no zero-point energy unless they say so. The slab is Al60Cu55, with its lowest 80 atoms held, in a cell of 1.23 nm² by 27.5 Å, with a dipole correction. Its k-mesh is 2×2 shifted for structures and 3×3 shifted for energies, which are extrapolated from a Gaussian smearing of 0.2 eV. Each energy had a search for lower electronic states. rev-vdW-DF2's also tested for a magnet, and the other methods have spin only where it found one. Wavenumbers are with the slab held still, so by the reduced mass the stretch of a bond to one of its atoms is too low, by up to about half where that atom is much the lighter. Reactants and products are each at their lowest found, and apart, from runs that aren't among those timed here. Atoms count as bonded within 1.22 times the sum of their covalent radii plus 0.1 Å, and hollows of different stacking aren't told apart.", "search": "The learned potential PET-MAD began 18 scans and 40 guesses with the bonds half made, and refined the lowest, which it also tried at 24 other places. Another learned potential climbed from 32 copies of the lowest tops. DFT tried 4 of the lowest paths, and a lower one may exist. Moves between sites and conformers are taken to be faster than the step. One calculator jumped between all these structures, which is the likely cause of any warning on its trajectory's energy.", "known_errors": ["Against 15 barriers of small molecules on Ru, Rh, Ir and NiAl, derived from measurements (three are those of functionals that match molecular beams, one of them RPBE), the mean absolute error was 0.41 eV (46% of the mean size) in rev-vdW-DF2, 0.50 (55%) in r²SCAN+rVV10, 0.35 (39%) in optB88-vdW and 0.16 (18%) in RPBE. On average rev-vdW-DF2 put the 7 from the gas 0.56 eV (77%) too low, the 5 splittings on the surface 0.29 eV (31%) too low and the 3 recombinations 0.28 eV (22%) too high. In rev-vdW-DF2, 29 differences between them of over 0.2 eV (0.87 on average) were 58% off, and 86% had the right sign. So rev-vdW-DF2 missed our pass mark (0.2 eV and 25%, with differences under 50% off and 85% right in sign). RPBE met it. Trends between faces are barely tested. No measured case had a halogen, a precursor or a large ligand, or was on Mo or a silicide.", "A random 162 steps were searched again on PET-MAD alone, about three times as hard and from another seed. In rev-vdW-DF2 its top was over 0.1 eV lower (about 14% of a typical barrier) in 24, and that much higher in 11. Only 10 of the lower ones were converged saddles that lead to the products, and those were at most 0.5 eV lower.", "As a test of the program alone, VASP made r²SCAN+rVV10 single points on the same structures for 1099 steps of smaller fragments without spin. Its barriers differed from our DFT code's by a mean 0.004 eV (0.6% of their mean size), and by at most 0.03."], "outcome": "The top is a saddle that was converged on DFT's forces, with a negative curvature along its mode. DFT relaxations from its two sides gave the structures before and after it. Those could stop at 0.05 eV/Å, so either may be a shelf and no true minimum.", "top_above_the_reactants_eV": {"rev-vdW-DF2": 1.74, "r²SCAN+rVV10": 1.91, "optB88-vdW": 1.72, "RPBE": 1.67, "range": "0.24 eV, 14% of their mean size (0.19 eV without RPBE)"}, "reaction_energy_eV": {"rev-vdW-DF2": 0.85, "r²SCAN+rVV10": 1.04, "optB88-vdW": 0.74, "RPBE": 0.92, "range": "0.30 eV, 34% of their mean size (0.30 eV without RPBE)", "signs": "agree"}, "rates": {"about": "By transition-state theory, at kT/h over the highest in free energy of the top and the two sides, with no tunnelling, diffusion or count of equivalent paths. Where two fragments meet, a constant is per site, and is to be multiplied by both coverages. The adsorbate's atoms vibrate harmonically on a rigid slab, with imaginary modes and those under 50 cm⁻¹ raised to that, which understates the entropy of what is loosely bound.", "°C": [200, 300, 400], "forward": {"rev-vdW-DF2_zero_point_change_to_the_top_eV": -0.17, "rev-vdW-DF2_prefactor_over_the_top_at_300_°C_per_s": "3.8e+13", "log10_rate_constant_per_s": {"rev-vdW-DF2": [-3.2, -0.2, 1.9], "r²SCAN+rVV10": [-5.0, -1.7, 0.7], "optB88-vdW": [-3.0, 0.0, 2.1], "RPBE": [-2.4, 0.4, 2.5], "range": [2.6, 2.1, 1.8], "range_without_RPBE": [2.0, 1.7, 1.4]}}, "backward": {"rev-vdW-DF2_zero_point_change_to_the_top_eV": -0.01, "rev-vdW-DF2_prefactor_over_the_top_at_300_°C_per_s": "3.9e+13", "log10_rate_constant_per_s": {"rev-vdW-DF2": [4.3, 5.9, 7.1], "r²SCAN+rVV10": [4.5, 6.1, 7.2], "optB88-vdW": [3.3, 5.2, 6.4], "RPBE": [5.7, 7.1, 8.1], "range": [2.4, 1.9, 1.7], "range_without_RPBE": [1.2, 0.9, 0.8]}}}, "in_rev-vdW-DF2": {"apart": {"CH2OH*": "C to 1 Al; O to 1 Al", "CHOH*": "C to 2 Al; O to 1 Al", "H*": "H to 1 Al"}, "along_the_path": {"before": {"eV_against_the_top_on_the_structures_mesh": -0.89, "parting_C1–H3_Å": 1.11, "bonded": "C to 1 Al"}, "top": {"eV_against_the_top_on_the_structures_mesh": 0.0, "parting_C1–H3_Å": 2.21, "bonded": "C to 1 Al; H to 1 Al"}, "after": {"eV_against_the_top_on_the_structures_mesh": -0.13, "parting_C1–H3_Å": 4.08, "bonded": "C to 1 Al and 1 Cu; H to 1 Al"}}, "at_the_top": {"bonds_to_the_slab_Å": {"C1–Al(s)": [2.01], "H3–Al(s)": [1.63]}, "own_bonds_Å": {"C1–H2": 1.1, "C1–O4": 1.32, "O4–H5": 1.0}, "bader_charge_e": -1.02, "bader_charges_e": {"C1": 0.11, "H2": 0.06, "H3": -0.65, "O4": -1.07, "H5": 0.53}, "work_function_eV": {"clean": 4.09, "with_it": 4.18}, "largest_move_of_a_slab_atom_Å": 0.39, "wavenumbers_cm-1": "257i 69 101 244 256 468 507 602 922 1179 1232 1396 1623 2984 3138", "structure_Å": "C1 0.00 0.00 2.03; H2 0.02 -0.93 2.62; H3 -2.08 -0.68 1.74; O4 -0.24 1.02 2.83; H5 -0.24 1.86 2.27; Al(s) 0.57 0.30 0.12; Al(s) -2.62 -1.18 0.29"}}, "run_times": ["a search for a fragment's poses with the learned potential PET-MAD (120 atoms): 242 s on 16 vCPUs (AMD EPYC).", "a search for a step's saddles with the learned potential PET-MAD (120 atoms): 941 s on 16 vCPUs (Intel Xeon).", "rev-vdW-DF2 search for a saddle and its ends in our DFT code, with the learned potential PET-MAD choosing the steps, 2 runs (120 atoms): 750 to 1,559 s each on 16 vCPUs (Intel Xeon).", "rev-vdW-DF2 relaxation of a slab in our DFT code (115 atoms): 109 s on 16 vCPUs (Intel Xeon).", "rev-vdW-DF2 single point on a slab in our DFT code, with a search for lower electronic states, 3 runs (115 to 120 atoms): 61 to 735 s each on 16 vCPUs (Intel Xeon).", "r²SCAN+rVV10 single point on a slab in our DFT code, with a search for lower electronic states, 2 runs (115 to 120 atoms): 171 to 451 s each on 16 vCPUs (AMD EPYC, Intel Xeon).", "optB88-vdW single point on a slab in our DFT code, with a search for lower electronic states, 2 runs (115 to 120 atoms): 174 to 266 s each on 16 vCPUs (Intel Xeon).", "RPBE single point on a slab in our DFT code, with a search for lower electronic states, 2 runs (115 to 120 atoms): 43 to 54 s each on 16 vCPUs (AMD EPYC, Intel Xeon).", "searches for saddles and their ends with a learned potential, and not DFT (120 atoms): 10 s on one shared H100.", "rev-vdW-DF2 force constants of an adsorbate by finite differences in our DFT code (120 atoms): 2,020 s on 16 vCPUs (Intel Xeon)."]}